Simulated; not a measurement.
{"formula": "Rb5LiSb2", "space_group": "P6_3/mmc", "property": "band gap", "method": {"name": "HSE06, without phonons or spin–orbit coupling, but for the values that name the coupling", "program": "dft", "known_error": "In our tests on 27 semiconductors to which it gave under 1 eV, HSE06 missed the measured gap by 0.2 eV on average."}, "notes": ["The change that spin–orbit coupling makes to the gap is from HSE06 made self-consistent with it."], "structure": {"cell": {"a": 6.289, "c": 20.886}, "sites": [["Rb", "2c", "1/3", "2/3", 0.25], ["Rb", "4e", 0, 0, 0.1357], ["Rb", "4f", "1/3", "2/3", 0.052], ["Li", "2d", "1/3", "2/3", 0.75], ["Sb", "4f", "1/3", "2/3", 0.6248]], "relaxed_in": "r²SCAN+rVV10", "starting_structure": "a calculated one from the Alexandria database"}, "values": {"band_gap_eV": 0.79, "gap_type": "indirect", "valence_top_at": "M", "conduction_bottom_at": "Γ", "least_direct_gap_eV": 0.94, "least_direct_gap_at": "Γ", "band_gap_with_spin_orbit_eV": 0.75, "gap_type_with_spin_orbit": "indirect, but nearly direct", "least_direct_gap_with_spin_orbit_eV": 0.78}, "ground_state": {"method": "r²SCAN+rVV10", "program": "dft", "energy_above_hull_meV_per_atom": 18, "band_gap_eV": 0.58, "band_gap_with_spin_orbit_eV": 0.55, "magnetic_order": "none"}, "run_times": {"this_property": ["HSE06 single point with band energies (16 atoms, 32 k-points, bands at 2 k-points): 33 s on 32 vCPUs (Intel Xeon).", "HSE06 single point with band energies (16 atoms, 9 k-points, bands at 1 k-point): 31 s on 16 vCPUs (Intel Xeon).", "HSE06+SOC single point with band energies (16 atoms, 9 k-points, bands at 1 k-point): 69 s on 32 vCPUs (Intel Xeon).", "Together these used 63 vCPU-minutes."]}}